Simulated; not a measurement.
{"material": "amorphous Si₀.₈Dy₀.₂O₁.₉ on 4H-SiC", "family": "amorphous insulators on GaN and silicon carbide", "design": {"channel": "4H-SiC", "host": "Si", "guest": "Dy", "share": 0.2, "nitrogen": 0}, "what": "band alignment of amorphous Si₀.₈Dy₀.₂O₁.₉ on 4H-SiC(0001)", "method": "The line-up is the mean of 10 stacks in r²SCAN, and the insulator's edges are the median of 6 vibrating cells in dielectric-dependent PBE0. All were quenched with the learned potential PET-MAD. The channel's edges are HSE06's, with spin–orbit coupling. The code is our DFT code, but for the channel's lattice and spin–orbit shift and the permittivity, which are VASP's. The interfaces are abrupt, with no interlayer. A stack has a gap if r²SCAN gives it over 0.3 eV at its one k-point. The others are averaged in, and the barriers are unsound if they are the majority. The optical permittivity is from r²SCAN in VASP.", "check_against_measurements": {"summary": "Barriers for holes were compared with 18 photoemission values from three groups, mostly of simple oxides on GaN. A change of insulator within one group's values was 0.63 eV off, against 1.03 eV for predicting no change, but among the metal oxides alone it was hardly better than predicting no change. Barriers for electrons failed the same check (1.6 eV off, no better than no change), and oxynitrides, the interface's own dipole and the other properties are unchecked.", "properties": {"barrier for holes": {"bar": "missed, with an error in a change of 0.63 eV, where 0.5 was allowed and predicting no change gives 1.03", "least_change_taken_as_resolved": "0.65 eV"}}, "failed": {"barrier for electrons": "an error in a change of 1.63 eV, against a bar of 0.50 and 1.60 for predicting no change"}}, "known_limit": "Against 12 measured cases on GaN and SiC, ten of this method's conduction edges were within about 0.8 eV, as often high as low. MgO's was about 3 eV too low, and that of an oxide of Al and Ti 1.5 eV too high. So a change in the barrier for electrons between insulators was no better than predicting none. Where our DFT code holds a lanthanide's 4f shell in the core, it uses pslibrary's PAW files with an added f projector. That projector was set by agreement with VASP, so a repeat in VASP isn't wholly independent.", "caveats": ["The learned potential treated Dy as Y. DFT has Dy with its 4f shell in the core, so the edges leave out any 4f levels.", "By our own rule, a cell is partly crystallised if its cations' strongest Bragg peak is over half a perfect crystal's. Glassy ones have 0.15 to 0.4 of it, and some lie between.", "The hybrid's gaps of these glasses can miss those of real films by about 2 eV either way. Silica's is 9.9 eV against a measured 8.9 (Afanas'ev and Stesmans, 2000), and MgO's barriers on GaN are 2.3 eV for holes and 0.1 for electrons, against a measured 1.2 and 2.8 (Supardan and colleagues, 2019)."], "against_photoemission": "This very pair wasn't compared. In the check's SiO₂ on 4H-SiC, the insulator's conduction edge over the channel's valence edge is 0.13 eV above one group's measured value, and the barrier for holes is 0.88 eV above one group's measured value. This design may miss by another amount.", "percent_of_stacks_with_a_gap": 100.0, "channel_gap_ev": 3.137, "values": {"electron_barrier_ev": 2.249, "hole_barrier_ev": 2.882, "insulator_gap_ev": 8.268, "density_g_cm3": 3.296, "optical_permittivity": 2.39}, "standard_errors_of_sampling": {"electron_barrier_ev": 0.151, "hole_barrier_ev": 0.159, "insulator_gap_ev": 0.13, "density_g_cm3": 0.051, "optical_permittivity": 0.026}, "partly_crystallised_but_counted_with_the_rest": {"stacks": "0 of 10", "cells_of_the_glass": "0 of 6"}, "definitions": "The barrier for holes is the channel's valence edge less the insulator's, and that for electrons is the insulator's conduction edge less the channel's. By our own rule, the glass's valence edge passes over one filled level for every 20 anions, which in oxides usually puts it 0.2 to 0.7 eV under the highest, and with nitrogen can put it further. Its conduction edge passes over up to as many empty levels that are spread over fewer than ten atoms.", "run_times": ["r²SCAN and HSE06 on the channel's crystal in our DFT code (8 atoms): 8 s on 16 vCPUs (Intel Xeon).", "melt, quench and vibrations of the glass with PET-MAD, 6 runs (116 atoms): 1,888 to 2,020 s each on 4 vCPUs (AMD EPYC).", "r²SCAN relaxation of the glass in our DFT code, 6 runs (116 atoms): 242 to 491 s each on 16 vCPUs (AMD EPYC, Intel Xeon).", "levels of the glass in our DFT code, once with HSE06 and twice with dielectric-dependent PBE0, 6 runs (116 atoms): 271 to 498 s each on 16 vCPUs (AMD EPYC, Intel Xeon).", "melt and quench of the insulator on the channel with PET-MAD, 10 runs (296 atoms): 737 to 2,373 s each on 16 vCPUs (AMD EPYC, Intel Xeon).", "r²SCAN relaxation of the stack in our DFT code, 10 runs (392 atoms): 191 to 726 s each on 16 vCPUs (AMD EPYC, Intel Xeon)."]}